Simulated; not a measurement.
{"material": "amorphous Al₅₀Hf₅₀ oxynitride with 50% N", "nominal_atomic_percent": {"Al": 20.83, "Hf": 20.83, "N": 29.17, "O": 29.17}, "how_its_cells_were_made": "The learned potential PET-MAD-S 1.6 cooled 6 melts of about 96 atoms (starting temperature 4100 to 4500 K) at 89 to 99 K/ps, with its pressure corrected to DFT's, to 45% of their starting temperature, and then to 300 K in a few ps. VASP, in r²SCAN+rVV10 without spin, then relaxed each glass's atoms and volume at 0 K. Springs kept the hot anions from pairing. So fast a quench leaves more disorder than a real glass has, and the composition may really crystallise or unmix.", "cell": "Number 4 of 6. One cell's values scatter about the glass's.", "atoms_in_the_cell": {"Al": 20, "Hf": 20, "N": 28, "O": 28}, "structure": {"method": "A learned potential's quench, last relaxed in r²SCAN+rVV10 by our DFT code.", "cubic_cell_side_angstrom": 10.634, "positions_angstrom": {"Al": [[3.45, 5.77, 9.08], [10.63, 2.92, 10.56], [8.98, 7.64, 4.85], [4.78, 2.27, 2.32], [5.52, 2.94, 5.4], [9.61, 5.34, 5.76], [5.31, 10.37, 0.19], [1.92, 4.91, 6.34], [1.3, 9.22, 0.82], [2.02, 9.31, 6.36], [6.61, 5.75, 5.62], [4.99, 10.58, 3.25], [0.82, 6.9, 7.84], [8.12, 3.33, 4.46], [8.15, 2.62, 7.06], [2.07, 3.46, 8.5], [4.38, 7.84, 1.56], [1.61, 6.57, 1.11], [2.19, 9.5, 3.31], [5.65, 7.25, 9.53]], "Hf": [[5.3, 0.32, 7.34], [8.49, 8.57, 7.92], [0.13, 2.13, 6.02], [9.22, 6.58, 10.47], [3.01, 1.68, 5.41], [2.38, 3.79, 3.22], [1.29, 6.62, 4.24], [10.49, 1.31, 2.98], [3.1, 1.55, 10.55], [8.06, 0.85, 9.29], [7.59, 1.69, 1.6], [7.11, 6.38, 2.53], [9.4, 8.85, 2.22], [5.37, 3.49, 8.22], [9.96, 4.5, 2.2], [0.63, 0.09, 8.6], [4.66, 4.55, 0.68], [3.39, 9.15, 8.95], [7.74, 0.03, 5.46], [4.53, 8.61, 5.13]], "N": [[2.33, 8.39, 4.78], [1.95, 5.39, 8.17], [1.2, 2.11, 9.46], [3.37, 3.23, 1.49], [1.22, 5.45, 2.45], [1.41, 8.67, 7.96], [4.55, 2.14, 6.8], [7.29, 10.28, 7.56], [3.82, 9.62, 6.89], [5.27, 6.23, 1.78], [8.9, 2.84, 2.9], [1.82, 3.09, 6.71], [5.84, 10.2, 5.05], [4.22, 2.75, 4.1], [1.96, 10.24, 10.13], [3.7, 3.49, 9.45], [4.25, 0.6, 1.49], [9.26, 3.63, 6.0], [7.18, 2.11, 5.53], [0.14, 7.7, 0.67], [0.47, 6.25, 6.13], [4.86, 8.58, 10.58], [2.66, 5.2, 4.73], [0.75, 10.13, 2.31], [7.07, 2.52, 8.53], [1.29, 2.26, 4.2], [4.43, 0.4, 9.25], [7.02, 0.29, 0.2]], "O": [[9.53, 9.85, 9.13], [5.36, 5.42, 9.47], [2.53, 8.14, 1.82], [10.34, 8.07, 3.8], [8.09, 7.74, 1.1], [9.62, 5.58, 3.97], [8.22, 6.45, 6.06], [9.83, 6.99, 8.57], [4.18, 7.28, 8.44], [10.28, 4.71, 0.0], [4.79, 8.8, 3.01], [8.96, 8.96, 6.0], [7.82, 7.99, 3.59], [6.06, 3.19, 1.29], [3.3, 0.06, 4.08], [9.13, 1.98, 0.03], [2.98, 6.07, 0.13], [8.3, 5.3, 1.35], [0.54, 2.81, 1.64], [5.84, 4.45, 6.48], [9.67, 0.83, 4.82], [9.55, 1.49, 7.63], [5.58, 7.06, 5.46], [1.35, 0.36, 6.58], [7.34, 7.41, 9.1], [6.22, 1.23, 2.98], [8.75, 0.09, 2.42], [7.03, 4.83, 4.13]]}}, "density": {"method": "The volume that VASP's r²SCAN+rVV10 gave after the learned potential's quench.", "known_error": "It was 4% from the measured density (root mean square) in 45 oxide glasses and dense films.", "g_per_cm3": 6.84}, "thermal_conductivity": {"method": "Calculated by the harmonic theory of Allen and Feldman, in r²SCAN+rVV10 without spin, by our plane-wave PAW DFT code. That relaxed the cell's atoms again at its volume, to 0.003 eV/Å, and found its force constants by perturbation theory, at 500 eV and Γ. They were interpolated to 4×4×4 wavevectors, with the long-ranged forces of the Born charges. A mode's diffusivity sums its couplings to the others by the heat flux, and we gave that sum's delta function a Gaussian's standard deviation of 1.4 meV, which is four spacings of the lower half of the modes. The modes have Bose–Einstein statistics, and the structure is frozen at every temperature. Anharmonicity, the long free paths of sound waves, any electrons' heat and a film's interfaces are left out.", "known_error": "It usually reads low, and it failed its check on films. For about 55 bulk oxide glasses at room temperature, it gave a median 0.8 of the measured value, and 0.65 to 1.1 for eight in ten. About a quarter of those were measured as diffusivities, which we multiplied by our own heat capacities. For 19 oxide and nitride films the median was 0.8 too, but that range was 0.5 to 1.6, and it predicted the changes between one laboratory's films no better than assuming none. In–Zn and In–Ga–Zn oxides read 0.45 to 0.75, and no oxide of Hf or Zr could be checked. Other temperatures are nearly unchecked, and the cold values can be much lower still, as Si₃N₄'s was at 100 K.", "at_300_k_w_per_m_k": 0.711, "along_x_y_and_z_at_300_k_w_per_m_k": [0.705, 0.747, 0.681], "by_temperature_w_per_m_k": {"100 K": 0.314, "150 K": 0.446, "200 K": 0.557, "250 K": 0.645, "300 K": 0.711, "400 K": 0.799, "500 K": 0.85, "600 K": 0.882}}, "dielectric_response": {"method": "Perturbation theory in r²SCAN+rVV10 by our DFT code, on a shifted 2×2×2 mesh, with the ions' part from the harmonic modes at Γ. One soft mode can dominate that part in a cell.", "known_error": "These weren't themselves checked against measurements. In 356 oxide cells both constants were a median 2% above those of a method in VASP, whose static constant erred by about 25% against measured oxides. That one was 1.6 to 1.8 times too high for five of nine films with much La or Zr, and only 0.4 to 0.6 of the four highest measured constants, those of Nb₂O₅, SrTa₂O₆, LaLuO₃ and a bismuth borate.", "electronic_dielectric_constant": 4.63, "static_dielectric_constant": 16.1, "mean_born_charges_e": {"Al": 2.77, "Hf": 4.49, "N": -2.8, "O": -2.38}}, "run_times": ["r²SCAN+rVV10 relaxation, perturbation theory with a field and Allen–Feldman sums in our DFT code (96 atoms): 601 s on 16 vCPUs (AMD EPYC)."]}